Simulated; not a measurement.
{"formula": "Ni3Ir", "space_group": "Cmmm", "property": "plasma frequency and Fermi velocity", "method": {"name": "r²SCAN", "program": "The DFT code and BoltzTraP2 26.3.1", "known_error": "In our tests on 28 metals, its plasma frequencies missed the measured ones by 13% in the median and were mostly too high, most of all in the magnets Fe and FeSn, at 1.7 and 2.6 times the measured."}, "notes": ["BoltzTraP2 interpolated the bands from 1720 irreducible k-points. The sums over the Fermi surface are at 300 K, without spin–orbit coupling. The plasma frequency is Drude's, unscreened. All electrons are taken to have one mean free path λ, which isn't calculated. Correlations that make electrons heavier are left out.", "These are the figures of the magnetic order that is given, and can change much with that order.", "The remaining notes are on the crystal's structure and ground state.", "r²SCAN can give a metal moments that are too large, or that the real one lacks, and can choose the wrong order."], "structure": {"cell": {"a": 5.099, "b": 7.168, "c": 2.56}, "sites": [["Ni", "2a", 0, 0, 0], ["Ni", "4f", 0.25, 0.25, 0.5], ["Ir", "2b", 0.5, 0, 0]], "relaxed_in": "r²SCAN", "starting_structure": "a calculated one from the Alexandria database"}, "values": {"plasma_frequency_eV": 6.15, "rms_fermi_velocity_1e5_m_per_s": 4.13, "resistivity_times_mean_free_path_1e-16_ohm_m2": 6.19, "lowest_plasma_frequency_eV": 5.48, "highest_plasma_frequency_eV": 7.16, "resistivity_times_mean_free_path_along_best_axis_1e-16_ohm_m2": 4.76, "resistivity_times_mean_free_path_along_worst_axis_1e-16_ohm_m2": 7.29, "spin_polarisation_of_current_percent": 6}, "ground_state": {"method": "r²SCAN", "program": "dft", "energy_above_hull_meV_per_atom": 25, "magnetic_order": "ferromagnetic"}, "notes_on_the_results": {"notes": ["The plasma frequency is 7.16 eV along c, 5.68 along b and 5.48 along a, with a root mean square of 6.15.", "The resistivity times λ is 4.76 × 10⁻¹⁶ Ω m² along c, 7.27 along a and 7.29 along b, with a harmonic mean of 6.19.", "The mean plasma frequency is 4.48 eV for the majority spin and 4.21 eV for the minority spin, which add in squares. In these sums the two spins have 0.25 and 0.74 states per eV and atom, with root-mean-square velocities of 5.98 and 3.27 × 10⁵ m/s. With one relaxation time, the current's spin polarisation is 6%, in favour of the majority spin.", "The remaining notes are on the crystal's structure and ground state.", "Another structure of this formula, one from Alexandria in space group Pnma, lies 10 meV per atom below the crystal."]}, "run_times": {"this_property": ["r²SCAN single point with band energies, 7 runs (4 atoms, 4,394 k-points, spin-polarised): from 16 s (bands at 573 k-points) to 20 s (bands at 320 k-points) on 16 vCPUs (AMD EPYC), summing to 2.1 min.", "BoltzTraP2, band interpolation and Boltzmann transport, 3 runs (4 atoms): from 15 s (17 bands, 250 irreducible k-points) to 38 s (18 bands, 1,720 irreducible k-points) on 4 vCPUs (AMD EPYC), summing to 75 s.", "Together these used 39 vCPU-minutes."]}}